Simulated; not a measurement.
{"formula": "Ti3Zn7", "space_group": "C2/m", "property": "relaxed structure and formation energy", "method": {"name": "r²SCAN", "program": "dft", "known_error": "On alloys and other crystals with few anions or none in our tests, it missed measured formation enthalpies by 0.05 eV per atom and volumes by 1.5% on average. Its competing phases and elements may have used any of our builds. Put on one zero, their energies agreed within 0.13 meV per atom in nine of ten, but about one magnetic run in fifty ended in another state."}, "notes": ["A learned potential took the relaxation's first steps, and DFT finished it. No distortion of lower symmetry was looked for, except any that an order of spins or orbitals brings, so the crystal may be unstable against one.", "The hull is built from a list of measured and predicted phases of these elements, in the same method. Most of those were relaxed by a learned potential and then loosely by DFT, which in a few left the potential's cell as it was.", "In our tests the cohesive energies of 22 transition metals missed by 0.4 eV per atom on average, and a compound carries its elements' errors in proportion.", "The states at the Fermi level are averaged over about 0.1 eV.", "A label such as Ti1 counts that element's sites, in the structure's order.", "The formation energy is relative to ω-Ti (lower in r²SCAN than its usual form) and hcp Zn.", "Our list of phases has no other structure of this formula, so none was compared."], "caution": "Some of these results are doubtful; see the notes after them.", "structure": {"cell": {"a": 13.98, "b": 4.025, "c": 5.486, "beta": 107.71}, "sites": [["Ti", "2a", 0, 0, 0], ["Ti", "4i", 0.2038, 0, 0.6148], ["Zn", "2c", 0, 0, 0.5], ["Zn", "4i", 0.1981, 0, 0.1052], ["Zn", "4i", 0.393, 0, 0.1693], ["Zn", "4i", 0.4077, 0, 0.6786]], "relaxed_in": "r²SCAN", "before_relaxation": {"source": "a calculated one from the Alexandria database", "space_group": "C2/m", "cell": {"a": 14.145, "b": 4.068, "c": 5.531, "beta": 108.02}, "sites": [["Ti", "2a", 0, 0, 0], ["Ti", "4i", 0.2037, 0, 0.6182], ["Zn", "2c", 0, 0, 0.5], ["Zn", "4i", 0.1974, 0, 0.1092], ["Zn", "4i", 0.3936, 0, 0.1703], ["Zn", "4i", 0.4061, 0, 0.678]]}}, "values": {"formation_energy_eV_per_atom": -0.195, "energy_above_hull_meV_per_atom": 70, "cohesive_energy_eV_per_atom": 2.63, "band_gap_eV": 0.0, "states_at_fermi_level_per_eV_per_atom": 0.44, "unenhanced_sommerfeld_coefficient_mJ_per_K2_per_mol_of_atoms": 1.03, "density_g_per_cm3": 6.79, "volume_Å3_per_atom": 14.7, "magnetic_order": "ferrimagnetic", "kind_of_order_is_decided_in_this_method": false, "net_moment_μB_per_formula_unit": 0.35, "dimensions_of_bonding": 3, "is_polar": false, "nearest_neighbours_Å": {"Zn–Zn": 2.6, "Ti–Zn": 2.65}, "neighbours": {"Ti1": "12 Zn at 2.65 to 2.83 Å [cuboctahedron]", "Ti2": "10 Zn at 2.65 to 2.87 Å and 2 Ti at 2.88 Å [cuboctahedron]", "Zn1": "4 Ti (2 at 2.72 and 2 at 2.74 Å) and 8 Zn (4 at 2.73 and 4 at 2.82 Å) [cuboctahedron]", "Zn2": "7 Zn at 2.60 to 2.95 Å and 5 Ti (3 at 2.65, 1 at 2.72 and 1 at 2.77 Å) [cuboctahedron]", "Zn3": "8 Zn at 2.60 to 2.82 Å and 4 Ti (2 at 2.83 and 2 at 2.87 Å) [cuboctahedron]", "Zn4": "7 Zn at 2.65 to 2.95 Å and 5 Ti (2 at 2.73, 2 at 2.75 and 1 at 2.76 Å) [cuboctahedron]"}, "lowest_mixture_of_other_formulas": [{"formula": "TiZn2", "space_group": "P6_3/mmc", "share_of_atoms": 0.848, "formation_energy_eV_per_atom": -0.29, "structure_is_from": "the Materials Project"}, {"formula": "Ti5Zn39", "space_group": "C2/m", "share_of_atoms": 0.152, "formation_energy_eV_per_atom": -0.119, "structure_is_by_analogy": true}], "energy_above_that_mixture_meV_per_atom": 70}, "notes_on_the_results": {"notes": ["The relaxed crystal is itself among the listed phases, one from Alexandria.", "The magnetic order is undecided, since the lowest states are too close to rank with confidence. DFT often gives a metal weak moments that the real one lacks, so this one's may not be real."]}, "run_times": {"relaxation_and_ground_state": ["The learned potential PET-MAD, first guess at the structure, which DFT may not use (10 atoms): 14 s on 4 vCPUs (AMD EPYC).", "r²SCAN single point, 2 runs (10 atoms): 15 s (243 k-points, light settings) and 17 s (72 k-points, spin-polarised) on 4 vCPUs (AMD EPYC).", "r²SCAN single point, 20 runs (spin-polarised): from 8 s (10 atoms, 243 k-points, light settings) to 44 s (20 atoms, 384 k-points) on 16 vCPUs (AMD EPYC), summing to 5.4 min.", "r²SCAN relaxation (10 atoms, 240 k-points, spin-polarised, 6 steps): 27 s on 16 vCPUs (AMD EPYC).", "r²SCAN single point with band energies (10 atoms, 768 k-points, bands at 431 k-points, spin-polarised): 41 s on 16 vCPUs (AMD EPYC).", "Together these used 1.8 vCPU-hours."]}}